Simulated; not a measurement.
{"step": "WO2Cl2* + Si* → WO2Cl* + SiCl*", "face": "tetragonal WSi₂(112)", "about": "Part of a network of reactions for the thermal atomic layer deposition of WSi2 on itself. The slab was cut from the crystal at rev-vdW-DF2's lattice (a = 3.226, c = 7.858 Å), and is 8.4 Å thick, with its lowest 57% of atoms held and Si outermost. In rev-vdW-DF2 it had the lowest surface energy of 19 endings of 9 low-index faces that aren't polar, each in its smallest cell, at chemical potentials midway between those of the film's equilibria with its two neighbouring solids. In rev-vdW-DF2's tests of this slab with Cl, CO and an adatom, a finer k-mesh than the energies' moved an energy of adsorption by up to 0.005 eV (0.3%), a wider cell (where the site was the same) by 0.04 eV (2.4%), and more held layers by 0.09 eV (5.5%), where the percentages are of those energies' mean size. Its outer atoms shift off their symmetric places, in patterns that lie within 0.02 eV a cell of one another. The film is taken to be this form of the crystal, though it may grow in another, or be amorphous.", "method": "Plane-wave PAW DFT in our DFT code. rev-vdW-DF2 made the structures and vibrations, from starts that learned potentials proposed, and r²SCAN+rVV10, optB88-vdW and RPBE are single points on those structures. optB88-vdW is close kin to rev-vdW-DF2, so their agreement shows little, and RPBE has no dispersion, so it binds large fragments too weakly. A star marks what is adsorbed. Each fragment is alone in its cell on a clean face, where a film that grows is crowded and rough. Energies are electronic, with no zero-point energy unless they say so. The slab is W24Si60, with its lowest 48 atoms held, in a cell of 1.24 nm² by 25 Å, with a dipole correction. Its k-mesh is 2×2 shifted for structures and 3×3 for energies, which are extrapolated from a Gaussian smearing of 0.2 eV. Each energy had a search for lower electronic states. rev-vdW-DF2's also tested for a magnet, and the other methods have spin only where it found one. Wavenumbers are with the slab held still, so by the reduced mass the stretch of a bond to one of its atoms is too low, by up to about half where that atom is much the lighter. Reactants and products are each at their lowest found, and apart, from runs that aren't among those timed here. For a metal complex that any cycle doses, a whole silane, H2, O2, O3 and N2O, that is only among the forms in which it lands from the gas. Atoms count as bonded within 1.22 times the sum of their covalent radii plus 0.1 Å, and hollows of different stacking aren't told apart.", "search": "The learned potential PET-MAD began 18 scans and 40 guesses with the bonds half made, and refined the lowest, which it also tried at 24 other places. Another learned potential climbed from 32 copies of the lowest tops. DFT tried 4 of the lowest paths, and a lower one may exist. Moves between sites and conformers are taken to be faster than the step. One calculator jumped between all these structures, which is the likely cause of any warning on its trajectory's energy.", "known_errors": ["Against 15 barriers of small molecules on Ru, Rh, Ir and NiAl, derived from measurements (three are those of functionals that match molecular beams, one of them RPBE), the mean absolute error was 0.41 eV (46% of the mean size) in rev-vdW-DF2, 0.50 (55%) in r²SCAN+rVV10, 0.35 (39%) in optB88-vdW and 0.16 (18%) in RPBE. On average rev-vdW-DF2 put the 7 from the gas 0.56 eV (77%) too low, the 5 splittings on the surface 0.29 eV (31%) too low and the 3 recombinations 0.28 eV (22%) too high. In rev-vdW-DF2, 29 differences between them of over 0.2 eV (0.87 on average) were 58% off, and 86% had the right sign. So rev-vdW-DF2 missed our pass mark (0.2 eV and 25%, with differences under 50% off and 85% right in sign). RPBE met it. Trends between faces are barely tested. No measured case had a halogen, a precursor or a large ligand, or was on Mo or a silicide.", "In all 26 whole reactions that were checked against tabulated enthalpies (of metal halides, carbonyls and RuO₄), all four methods put the way from the gaseous precursor to the film too far uphill, by a mean 1.6 to 1.9 eV a molecule (47% to 57% of the mean size). Their spread doesn't show this error, and how it's shared among the steps is unknown.", "A random 162 steps were searched again on PET-MAD alone, about three times as hard and from another seed. In rev-vdW-DF2 its top was over 0.1 eV lower (about 14% of a typical barrier) in 24, and that much higher in 11. Only 10 of the lower ones were converged saddles that lead to the products, and those were at most 0.5 eV lower.", "As a test of the program alone, VASP made r²SCAN+rVV10 single points on the same structures for 1099 steps of smaller fragments without spin. Its barriers differed from our DFT code's by a mean 0.004 eV (0.6% of their mean size), and by at most 0.03."], "outcome": "The top is a saddle that was converged on DFT's forces, with a negative curvature along its mode. DFT relaxations from its two sides gave the structures before and after it. Those could stop at 0.05 eV/Å, so either may be a shelf and no true minimum.", "top_above_the_reactants_eV": {"rev-vdW-DF2": 0.75, "r²SCAN+rVV10": 0.77, "optB88-vdW": 0.77, "RPBE": 0.7, "range": "0.07 eV, 9% of their mean size (0.02 eV without RPBE)"}, "reaction_energy_eV": {"rev-vdW-DF2": -0.27, "r²SCAN+rVV10": -0.47, "optB88-vdW": -0.26, "RPBE": -0.48, "range": "0.22 eV, 59% of their mean size (0.21 eV without RPBE)", "signs": "agree"}, "rates": {"about": "By transition-state theory, at kT/h over the highest in free energy of the top and the two sides, with no tunnelling, diffusion or count of equivalent paths. Where two fragments meet, a constant is per site, and is to be multiplied by both coverages. The adsorbate's atoms vibrate harmonically on a rigid slab, with imaginary modes and those under 50 cm⁻¹ raised to that, which understates the entropy of what is loosely bound.", "°C": [200, 300, 400], "forward": {"rev-vdW-DF2_zero_point_change_to_the_top_eV": -0.02, "rev-vdW-DF2_prefactor_over_the_top_at_300_°C_per_s": "5.5e+12", "log10_rate_constant_per_s": {"rev-vdW-DF2": [4.9, 6.3, 7.3], "r²SCAN+rVV10": [4.6, 6.1, 7.1], "optB88-vdW": [4.7, 6.2, 7.2], "RPBE": [5.4, 6.7, 7.6], "range": [0.8, 0.6, 0.5], "range_without_RPBE": [0.3, 0.2, 0.2]}}, "backward": {"rev-vdW-DF2_zero_point_change_to_the_top_eV": -0.03, "rev-vdW-DF2_prefactor_over_the_top_at_300_°C_per_s": "4.7e+12", "log10_rate_constant_per_s": {"rev-vdW-DF2": [2.1, 4.0, 5.3], "r²SCAN+rVV10": [-0.3, 2.0, 3.6], "optB88-vdW": [2.0, 3.9, 5.2], "RPBE": [0.4, 2.5, 4.1], "range": [2.4, 2.0, 1.7], "range_without_RPBE": [2.4, 2.0, 1.7]}}}, "in_rev-vdW-DF2": {"apart": {"WO2Cl2*": "W to 3 Si and 1 W; O to 1 Si (×2)", "Si*": "Si to 4 Si and 1 W", "WO2Cl*": "W to 5 Si and 2 W; O to 1 Si (×2)", "SiCl*": "Si to 2 Si and 1 W"}, "along_the_path": {"before": {"eV_against_the_top_on_the_structures_mesh": -0.38, "parting_W1–Cl2_Å": 2.33, "forming_Cl2–Si6_Å": 4.29, "bonded": "W to 3 Si and 1 W; O to 1 Si (×2); Si to 4 Si and 2 W"}, "top": {"eV_against_the_top_on_the_structures_mesh": 0.0, "parting_W1–Cl2_Å": 2.54, "forming_Cl2–Si6_Å": 2.62, "bonded": "W to 3 Si and 1 W; O to 1 Si (×2); Si to 4 Si and 2 W"}, "after": {"eV_against_the_top_on_the_structures_mesh": -0.61, "parting_W1–Cl2_Å": 3.61, "forming_Cl2–Si6_Å": 2.1, "bonded": "W to 3 Si and 1 W; O to 1 Si (×2); Si to 4 Si and 2 W"}}, "at_the_top": {"bonds_to_the_slab_Å": {"W1–Si(s)": [2.53, 2.77, 2.83], "W1–W(s)": [2.76], "O4–Si(s)": [1.68], "O5–Si(s)": [1.68], "Si6–Si(s)": [2.38, 2.48, 2.57, 2.63], "Si6–W(s)": [2.93, 2.98]}, "own_bonds_Å": {"W1–Cl2": 2.54, "W1–Cl3": 2.32, "W1–O4": 1.95, "W1–O5": 1.93, "Cl2–Si6": 2.62}, "bader_charge_e": -1.84, "bader_charges_e": {"W1": 1.69, "Cl2": -0.54, "Cl3": -0.47, "O4": -1.33, "O5": -1.32, "Si6": 0.12}, "work_function_eV": {"clean": 4.63, "with_it": 5.24}, "d_band_centre_of_the_bonded_atoms_when_clean_eV": -0.31, "largest_move_of_a_slab_atom_Å": 0.79, "wavenumbers_cm-1": "88i 52 67 81 107 115 126 140 171 256 258 268 275 327 510 563 603 614", "structure_Å": "W1 0.00 0.00 1.48; Cl2 1.12 -1.91 2.72; Cl3 -1.08 1.67 2.66; O4 -1.48 -1.24 1.66; O5 1.78 0.70 1.75; Si6 1.21 -3.23 0.45; W(s) 0.36 -0.84 -1.13; Si(s) -0.59 1.59 -0.41; Si(s) 2.33 0.70 0.17; Si(s) -1.60 -1.89 0.11; Si(s) 1.09 -3.24 -1.93; W(s) 3.52 -3.98 -1.19; Si(s) -0.54 -4.85 -0.49; Si(s) 2.83 -1.60 -0.49; Si(s) 2.07 -5.69 0.11"}}, "notes_on_the_results": {"doubts": ["The top moves an atom of the slab by 0.79 Å, so it doesn't simply lie on the face as that was cut."]}, "run_times": ["a search for a fragment's poses with the learned potential PET-MAD (89 atoms): 1,208 s on 16 vCPUs (AMD EPYC).", "a search for a step's saddles with the learned potential PET-MAD (90 atoms): 2,376 s on 16 vCPUs (AMD EPYC).", "rev-vdW-DF2 search for a saddle and its ends in our DFT code, with the learned potential PET-MAD choosing the steps, 2 runs (90 atoms): 395 to 815 s each on 16 vCPUs (AMD EPYC).", "rev-vdW-DF2 relaxation of a slab in our DFT code (84 atoms): 26 s on 16 vCPUs (AMD EPYC).", "rev-vdW-DF2 single point on a slab in our DFT code, with a search for lower electronic states, 3 runs (84 to 90 atoms): 16 to 278 s each on 16 vCPUs (AMD EPYC).", "r²SCAN+rVV10 single point on a slab in our DFT code, with a search for lower electronic states, 2 runs (84 to 90 atoms): 82 to 147 s each on 16 vCPUs (AMD EPYC).", "optB88-vdW single point on a slab in our DFT code, with a search for lower electronic states, 2 runs (84 to 90 atoms): 29 to 41 s each on 16 vCPUs (AMD EPYC).", "RPBE single point on a slab in our DFT code, with a search for lower electronic states, 2 runs (84 to 90 atoms): 19 to 35 s each on 16 vCPUs (AMD EPYC).", "searches for saddles and their ends with a learned potential, and not DFT (90 atoms): 19 s on one shared H100.", "rev-vdW-DF2 force constants of an adsorbate by finite differences in our DFT code (90 atoms): 505 s on 16 vCPUs (AMD EPYC)."]}